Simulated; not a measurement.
{"formula": "RbAgUS3", "space_group": "Cmcm", "property": "lattice thermal conductivity", "of": {"temperature_K": 300}, "method": {"name": "the phonons' Boltzmann equation with three-phonon, four-phonon and isotope scattering but none by spins, and wave-like tunnelling between branches, on forces from r²SCAN+rVV10", "program": "The DFT code, phono3py 4.13 and FourPhonon 1.3, with our own scripts for the force constants", "known_error": "Our test against measurement left out runs that failed such a check."}, "notes": ["The forces are those of the antiferromagnetic state that was calculated, at 0 K. Heat that the spins carry is left out, and so is their scattering of phonons. That scattering would lower the lattice's part, above all where the spins are disordered. In our test at 300 K, MnF₂, MnO and MnTe, and NiO and Fe₂O₃ with a U, came out at 0.7 to 1.4 times their measured conductivities, but Cr₂O₃ at 3.4 times.", "An element's sites are numbered in the order in which the structure lists them.", "Wavevectors q are in the reciprocal axes of the conventional cell.", "The vibrations are calculated without spin–orbit coupling, which can shift them with such heavy atoms.", "The remaining notes are on the crystal's structure and ground state.", "A partly filled 5f shell has several states in r²SCAN, and a calculation can end in one that is up to 0.1 eV per atom above the lowest, with another gap and another ranking of the magnetic orders.", "The ground state's moments on uranium are the spins alone, without the orbital moments that spin–orbit coupling brings. The real moments on uranium, and their order, may be quite different, or they may vanish.", "r²SCAN puts the filled 5f levels of uranium too high and the empty ones too low, so the real gap may be much wider than r²SCAN's.", "r²SCAN+rVV10 can choose the wrong magnetic order, or give one to a crystal that really has none."], "caution": "Some of these results are doubtful; see the notes after them.", "values": {"conductivity_W_per_m_K": null}, "structure": {"cell": {"a": 4.108, "b": 14.315, "c": 10.503}, "sites": [["Rb", "4c", 0, 0.2587, 0.25], ["Ag", "4c", 0, 0.5461, 0.25], ["U", "4a", 0, 0, 0], ["S", "4c", 0, 0.9408, 0.25], ["S", "8f", 0, 0.376, 0.5401]], "relaxed_in": "r²SCAN+rVV10", "starting_structure": "a measured one from the Crystallography Open Database"}, "ground_state": {"method": "r²SCAN+rVV10", "program": "dft", "energy_above_hull_meV_per_atom": 0, "magnetic_order": "antiferromagnetic"}, "notes_on_the_results": {"notes": ["The conductivity isn't settled, since the fitted force constants miss the harmonic forces by 5.3%, where the limit is 5%. That is a failure of the fit, which in a magnet or a metal can come of the electrons changing their state as the atoms move.", "The fitted force constants miss the cubic forces by 26.8%, where the limit is 25%. That is a failure of the fit, which in a magnet or a metal can come of the electrons changing their state as the atoms move. The solution itself came to 2.24 W/(m K), as a mean over directions. That and the figures below may be far off, and count as no values. The force constants were fitted to the forces in 118 randomly displaced supercells, with Born charges found by perturbation theory with PBEsol+U, on the crystal as relaxed in that, with a U of 4 eV on uranium.", "By direction, the solution came to 3.38 W/(m K) along a, 0.90 along b and 2.46 along c.", "The heat capacity is 1.52 MJ/(m³ K). In displacements as large as classical thermal motion's, the cubic forces are 23% of the harmonic ones. The strongest bonds set that figure, which says little of a loosely held atom. Over all the modes, most of which carry little heat, the phonons' widths are on average 2.3% of their frequencies. Four-phonon collisions make 8% of the scattering of those that carry the heat.", "Half of the heat is carried by phonons below 43 cm⁻¹, and nine tenths below 110, in a spectrum that reaches 298. Half is carried by free paths of over 18 nm, in modes that hold 2.1% of the heat capacity. Half is carried by phonons that are faster than 1.7 km/s, and half by those that live longer than 11 ps. These medians follow whichever modes still carry the heat, so more scattering can raise them. Those figures are of the mean over directions. In the worst one, half of the heat is carried by modes that hold 0.29% of the heat capacity, and the carriers' velocities have a median component that way of 1.1 km/s, and their lifetimes a median of 18 ps. In the best, those are 2.1%, 1.4 km/s and 9.9 ps.", "By frequency, in steps of 20 cm⁻¹ from zero, the shares of the heat are 12, 32, 25, 11, 7, 5, 0, 1 and 2%, with 4% above 180. By branch, counted from the lowest at each wavevector, the first 6 carry 14, 18, 23, 8, 5 and 2%, and the other 30 together 30%.", "These are the 8 modes with the largest shares of the heat on this mesh of 750 wavevectors, each with its number of equivalent wavevectors, its frequency, speed and lifetime, and their joint share: branch 3 at q = (1/15, 0, 0), ×2, 21 cm⁻¹, 3.8 km/s, 84 ps, 3.8%; branch 2 at q = (0, 0, 1/5), ×2, 13 cm⁻¹, 2.0 km/s, 120 ps, 2.0%; branch 2 at q = (1/15, 0, 0), ×2, 13 cm⁻¹, 2.3 km/s, 110 ps, 1.8%; branch 3 at q = (1/15, 1/5, 1/5), ×8, 34 cm⁻¹, 3.6 km/s, 14 ps, 1.8%; branch 3 at q = (1/15, 0, 1/5), ×4, 32 cm⁻¹, 3.7 km/s, 20 ps, 1.6%; branch 3 at q = (0, 0, 1/5), ×2, 28 cm⁻¹, 4.1 km/s, 24 ps, 1.6%; branch 4 at q = (2/15, 1/5, 1/5), ×8, 47 cm⁻¹, 3.0 km/s, 18 ps, 1.3%; branch 3 at q = (0, 1/5, 0), ×2, 12 cm⁻¹, 2.6 km/s, 79 ps, 1.3%. The modes nearest Γ also stand for the longer waves that the mesh misses, so their shares, and those of the lowest frequencies, depend on the mesh.", "It would be 10% higher without four-phonon scattering, 1% higher with one isotope of each element, and 3% lower by relaxation times, which treat every collision as resisting the flow. Tunnelling between modes gives 5% of it, or 0.12 W/(m K), which is left out of the shares of the heat above. Our own correction for the longest sound waves, which phono3py's mesh samples poorly, gives 9% of the conductivity. In grains of 100 nm, whose walls scatter every phonon, it is 1.72 W/(m K), or 77% as much. That includes 0.12 W/(m K) of tunnelling, which was calculated again with the walls' scattering added to the modes' widths. Of the heat in those grains, tunnelling aside, half is carried below 50 cm⁻¹ and nine tenths below 121, and the lowest three branches carry 46%. With tunnelling, the conductivity within such a grain is 2.60 W/(m K) along a, 0.64 along b and 1.94 along c. Tunnelling isn't calculated again for the mean values without four-phonon scattering and with one isotope of each element, but is held at 0.12 W/(m K).", "By the fitted force constants, the lowest optical mode at Γ is 51 cm⁻¹, moving the atoms mostly along b, with 70% of its kinetic energy on Ag, 18% on Rb and 12% on S; and the lowest mode of the waves that double the cell, at q = (0, 0, 1/2), is 23 cm⁻¹, moving the atoms mostly along b, with 43% of its kinetic energy on U, 24% on Ag, 19% on S (13% on S2) and 14% on Rb. Under 40 cm⁻¹ the fit can be off by tens of cm⁻¹, and can hide a weak instability. A mode can be low because its atoms are heavy, so these shares needn't show which atom is held most loosely.", "Its harmonic spectrum, by frozen waves, isn't settled, since in the runs for the forces the crystal didn't keep the energy or the gap with which it relaxed. So its stability isn't known, and the same may have spoilt the numbers here.", "The remaining notes are on the crystal's structure and ground state.", "In its magnetic order, a distortion shifts atoms by up to 0.01 Å, which is averaged out in the structure that is given."]}, "run_times": {"this_property": ["Drawing of randomly displaced supercells: 1 s on 4 vCPUs (AMD EPYC).", "r²SCAN+rVV10 single point, 122 runs (spin-polarised): from 2.3 min (36 atoms, 3×3×3 k-mesh) to 27 min (60 atoms, 36 k-points) on 16 vCPUs (AMD EPYC), summing to 21 h.", "PBEsol+U single point, 6 runs (12 atoms, spin-polarised): from 19 s (16 k-points, light settings) to 7.5 min (30 k-points) on 4 vCPUs (AMD EPYC), summing to 14 min.", "PBEsol+U search for the lowest filling of the orbitals, 3 runs (12 atoms, spin-polarised, light settings): from 20 s (8 k-points) to 3.8 min (10 k-points) on 4 vCPUs (AMD EPYC), summing to 7.3 min.", "PBEsol+U relaxation, 4 runs (12 atoms, spin-polarised): from 83 s (30 k-points, 7 steps) to 2.9 min (40 k-points, 8 steps) on 16 vCPUs (AMD EPYC), summing to 8.4 min.", "PBEsol+U single point with band energies, 2 runs (12 atoms, 135 k-points, spin-polarised): 46 s (bands at 128 k-points) and 51 s (bands at 66 k-points) on 16 vCPUs (AMD EPYC).", "PBEsol+U DFPT permittivity and Born charges with their ground state (12 atoms, 64 k-points, 64-point k-mesh for the field's response in a reduced basis, 288-point k-mesh for the sum of the electric susceptibility, spin-polarised): 3.9 min on 16 vCPUs (AMD EPYC).", "phono3py and FourPhonon, phonon Boltzmann transport with three-phonon scattering and randomly sampled four-phonon processes, after a fit of force constants to given forces (12 atoms, 750 three-phonon q-points): 4.7 min on 16 vCPUs (AMD EPYC).", "Together these used 338 vCPU-hours."]}}